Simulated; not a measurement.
{"formula": "MgNi2O4", "space_group": "I4_1/amd", "property": "electric field gradients and quadrupole couplings", "method": {"name": "r²SCAN+U (U = 2.4 eV on Ni)", "program": "our DFT code", "known_error": "In our tests on 74 crystals, none a known magnet or with a U, 83 quadrupole couplings lay typically 10% from the measured ones, but small ones can be far off, and in four salts with nearly degenerate d orbitals Fe's Mössbauer splittings were mostly 1.6 to 3 times too large."}, "notes": ["The gradients are for atoms at rest. Vzz is the tensor's principal value of largest size. A coupling is the size of eQVzz/h, for the isotope's tabulated quadrupole moment Q (Stone, IAEA, INDC(NDS)-0833, 2021).", "The gradient at Ni is less sure than the known error says. In our repeats of gradients over 0.3 × 10²¹ V/m² that passed our other checks, our DFT code's and VASP's sizes differed by over a quarter at 17 of 48 sites of Ni and 12 of 44 of Ir, against 4% of all others.", "The gradients are those of the magnetic state, whose order, uneven filling of the orbitals or slight distortion can give a site a gradient or an asymmetry that the structure's symmetry forbids. Where it makes a site's atoms differ, the largest is given. An NQR line leaves out the hyperfine field of that order, which would split it.", "The remaining notes are on the crystal's structure and ground state.", "In our tests on oxides, the gap in r²SCAN with a U missed measured ones by 0.5 eV on average, and was about as often too wide as too narrow.", "r²SCAN+U can choose the wrong magnetic order, or give one to a crystal that really has none."], "caution": "The crystal's structure or ground state is in some doubt; see the notes after the results.", "values": {"sites": {"Mg": {"Vzz_1e21_V_per_m2": -0.59, "asymmetry": 0.0, "Vzz_axis": "along c", "isotope": "25Mg", "quadrupole_coupling_size_MHz": 2.82, "highest_NQR_line_MHz": 0.845}, "Ni": {"Vzz_1e21_V_per_m2": -4.79, "asymmetry": 0.31, "isotope": "61Ni", "quadrupole_coupling_size_MHz": 18.8, "highest_NQR_line_MHz": 9.54}, "O": {"Vzz_1e21_V_per_m2": -6.12, "asymmetry": 0.24, "isotope": "17O", "quadrupole_coupling_size_MHz": 3.79, "highest_NQR_line_MHz": 1.12}}}, "structure": {"origin_choice": 2, "cell": {"a": 5.611, "c": 8.863}, "sites": [["Mg", "4a", 0, 0.75, 0.125], ["Ni", "8d", 0, 0, 0.5], ["O", "16h", 0, 0.0248, 0.2615]], "relaxed_in": "r²SCAN+U (U = 2.4 eV on Ni)", "starting_structure": "a calculated one from the Materials Project"}, "ground_state": {"method": "r²SCAN+U", "program": "our DFT code", "energy_above_hull_meV_per_atom": 37, "magnetic_order": "ferromagnetic"}, "notes_on_the_results": {"notes": ["The remaining notes are on the crystal's structure and ground state.", "Another structure of this formula, one from our own calculations in space group Imma, lies 34 meV per atom below the crystal.", "The gap depends on the magnetic order: on the k-points of the final runs in r²SCAN+U, an order with opposed spins at +3.9 meV per Ni has a gap about 0.4 eV wider than the given order's.", "The electrons with a U may settle in several states, and this is the lowest that a search found in this cell."]}, "run_times": {"this_property": ["Our DFT code, r²SCAN+U single point with electric field gradients (14 atoms, 8×8×8 k-mesh, spin-polarised): 22 s on 16 vCPUs (AMD EPYC)."]}}